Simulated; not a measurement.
{"series": "H that leaves one passivated site, to end in a back bond (at H139, a dangling bond on Si, backed by three Si (a model of the Pb1 centre)) in a stack of SiO₂ on Si(001) (model 2), by the charge", "what_changes": "the charge", "about": "These values are gathered from the members' own records, and the series may have further members that aren't given here. A pair of members is compared in the methods that have both. The methods disagree on it if two put it in opposite orders, each by more than any stated margin, and it's otherwise too close to tell if one is within that margin. Signs are counted likewise. A percentage is null where the mean size is within the margin. Agreement between methods doesn't show that they're right.", "quantities": [{"quantity": "the reverse barrier, in eV", "methods_and_checks": [{"for": ["no added charge"], "about": "Plane-wave PAW DFT, with waves that fade out about a cutoff of 510 eV and end at 561, the one k-point (¼, ¼, ¼) and 0.01 eV of Gaussian smearing. A learned potential proposed each route, and r²SCAN and HSE06 each relaxed its ends and its elastic band, unless a member's note says otherwise. The other hybrids are single points on HSE06's path, and the other functionals on r²SCAN's. Each member has its own lowest route, so the partner atoms can differ, as well as what the series changes. A route has a start and an end. Each is this route's own local minimum, with the reactants or the products side by side, and their lowest form can lie well under it. Against 10 measured activation energies of H₂'s reaction with dangling bonds and of the H's loss, with zero-point terms, HSE06 was 0.35 eV off on average (16% of their size). That missed our marks, but beat predicting no change between like cases. The others' mean misses were: HISS 0.36 eV (17%), r²SCAN 0.39 eV (18%). At the Si and Ge of a channel, its barriers counted from H₂ in the gas were on average 0.33 eV too low (21%), and its energies to free an H atom 0.48 eV too high (18%). Some of the measured barriers count from H₂ dissolved in the oxide, which could move that first error by 0.1 eV (6%) either way. Those are all in Si, SiGe, SiC or SiO₂, and no other material's, passivant's or step's energy was checked."}, {"for": ["+1"], "about": "Plane-wave PAW DFT, with waves that fade out about a cutoff of 510 eV and end at 561, the one k-point (¼, ¼, ¼) and 0.01 eV of Gaussian smearing. A learned potential proposed each route, and r²SCAN and HSE06 each relaxed its ends and its elastic band, unless a member's note says otherwise. The other hybrids are single points on HSE06's path, and the other functionals on r²SCAN's. Each member has its own lowest route, so the partner atoms can differ, as well as what the series changes. A route has a start and an end. Each is this route's own local minimum, with the reactants or the products side by side, and their lowest form can lie well under it. Against 10 measured activation energies of H₂'s reaction with dangling bonds and of the H's loss, with zero-point terms, HSE06 was 0.35 eV off on average (16% of their size). That missed our marks, but beat predicting no change between like cases. The others' mean misses were: HISS 0.36 eV (17%), r²SCAN 0.39 eV (18%). At the Si and Ge of a channel, its barriers counted from H₂ in the gas were on average 0.33 eV too low (21%), and its energies to free an H atom 0.48 eV too high (18%). Some of the measured barriers count from H₂ dissolved in the oxide, which could move that first error by 0.1 eV (6%) either way. Those are all in Si, SiGe, SiC or SiO₂, and no other material's, passivant's or step's energy was checked. For SiO₂ on Si(001) (model 2), the HSE06 barrier for holes from Si into amorphous SiO₂, as a mean over its interfaces, is 0.73 eV (16%) under the median of 4 laboratories' measurements. For SiO₂ on Si(001) (model 2), the HSE06 barrier for electrons from the valence edge of Si into amorphous SiO₂, as a mean over its interfaces, is 0.51 eV (12%) under the median of 2 laboratories' measurements. "}], "members": [{"member": "no added charge", "note": "It breaks Si6–Si10 and Si10–H258. It forms Si6–H258. In HSE06 and r²SCAN H258 ends on Si6 alone, and not midway in a bond. In HSE06 and r²SCAN the program warned that an end may lie above its minimum, which would make the barrier from it too low. In HSE06 the path passes a well of at least 0.31 eV, so it is more than one step, and only one of its tops was climbed. In r²SCAN the path passes a well of at least 0.36 eV, so it is more than one step, and only one of its tops was climbed. In r²SCAN the path dips at least 0.08 eV under its end on that side of the top, so the barrier from that dip is higher.", "HSE06": 0.46, "HISS": 0.55, "r²SCAN": 0.41, "RPBE": 0.39}, {"member": "+1", "note": "It breaks Si6–Si10. It forms Si6–H258.", "HSE06": 0.41, "HISS": 0.48, "r²SCAN": 0.38}], "agreement": {"margin": 0.05, "all methods": {"on_each_member's_sign": {"agree": 2, "disagree": 0}, "on_each_pair's_order": {"agree": 0, "disagree": 0, "too_close_to_tell": 1}}, "HISS against HSE06": {"on_each_member's_sign": {"agree": 2, "disagree": 0}, "on_each_pair's_order": {"agree": 0, "disagree": 0, "too_close_to_tell": 1}, "mean_difference": 0.08, "mean_absolute_difference_as_percent_of_the_mean_size": 18.4, "mean_absolute_difference_in_changes_between_members_as_percent_of_their_mean_size": 40.0}, "r²SCAN against HSE06": {"on_each_member's_sign": {"agree": 2, "disagree": 0}, "on_each_pair's_order": {"agree": 0, "disagree": 0, "too_close_to_tell": 1}, "mean_difference": -0.04, "mean_absolute_difference_as_percent_of_the_mean_size": 9.2, "mean_absolute_difference_in_changes_between_members_as_percent_of_their_mean_size": 40.0}}}, {"quantity": "the top's height over the separated reactants, with the site neutral, any molecule in the gas and any carrier at the band edge of Si, in eV", "methods_and_checks": [{"for": ["no added charge"], "about": "Plane-wave PAW DFT, with waves that fade out about a cutoff of 510 eV and end at 561, the one k-point (¼, ¼, ¼) and 0.01 eV of Gaussian smearing. A learned potential proposed each route, and r²SCAN and HSE06 each relaxed its ends and its elastic band, unless a member's note says otherwise. The other hybrids are single points on HSE06's path, and the other functionals on r²SCAN's. Each member has its own lowest route, so the partner atoms can differ, as well as what the series changes. A route has a start and an end. Each is this route's own local minimum, with the reactants or the products side by side, and their lowest form can lie well under it. Against 10 measured activation energies of H₂'s reaction with dangling bonds and of the H's loss, with zero-point terms, HSE06 was 0.35 eV off on average (16% of their size). That missed our marks, but beat predicting no change between like cases. The others' mean misses were: HISS 0.36 eV (17%), r²SCAN 0.39 eV (18%). At the Si and Ge of a channel, its barriers counted from H₂ in the gas were on average 0.33 eV too low (21%), and its energies to free an H atom 0.48 eV too high (18%). Some of the measured barriers count from H₂ dissolved in the oxide, which could move that first error by 0.1 eV (6%) either way. Those are all in Si, SiGe, SiC or SiO₂, and no other material's, passivant's or step's energy was checked."}, {"for": ["+1"], "about": "Plane-wave PAW DFT, with waves that fade out about a cutoff of 510 eV and end at 561, the one k-point (¼, ¼, ¼) and 0.01 eV of Gaussian smearing. A learned potential proposed each route, and r²SCAN and HSE06 each relaxed its ends and its elastic band, unless a member's note says otherwise. The other hybrids are single points on HSE06's path, and the other functionals on r²SCAN's. Each member has its own lowest route, so the partner atoms can differ, as well as what the series changes. A route has a start and an end. Each is this route's own local minimum, with the reactants or the products side by side, and their lowest form can lie well under it. Against 10 measured activation energies of H₂'s reaction with dangling bonds and of the H's loss, with zero-point terms, HSE06 was 0.35 eV off on average (16% of their size). That missed our marks, but beat predicting no change between like cases. The others' mean misses were: HISS 0.36 eV (17%), r²SCAN 0.39 eV (18%). At the Si and Ge of a channel, its barriers counted from H₂ in the gas were on average 0.33 eV too low (21%), and its energies to free an H atom 0.48 eV too high (18%). Some of the measured barriers count from H₂ dissolved in the oxide, which could move that first error by 0.1 eV (6%) either way. Those are all in Si, SiGe, SiC or SiO₂, and no other material's, passivant's or step's energy was checked. For SiO₂ on Si(001) (model 2), the HSE06 barrier for holes from Si into amorphous SiO₂, as a mean over its interfaces, is 0.73 eV (16%) under the median of 4 laboratories' measurements. For SiO₂ on Si(001) (model 2), the HSE06 barrier for electrons from the valence edge of Si into amorphous SiO₂, as a mean over its interfaces, is 0.51 eV (12%) under the median of 2 laboratories' measurements. "}], "members": [{"member": "no added charge", "note": "It breaks Si6–Si10 and Si10–H258. It forms Si6–H258. In HSE06 and r²SCAN H258 ends on Si6 alone, and not midway in a bond. In HSE06 and r²SCAN the program warned that an end may lie above its minimum, which would make the barrier from it too low. In HSE06 the path passes a well of at least 0.31 eV, so it is more than one step, and only one of its tops was climbed. In r²SCAN the path passes a well of at least 0.36 eV, so it is more than one step, and only one of its tops was climbed. In r²SCAN the path dips at least 0.08 eV under its end on that side of the top, so the barrier from that dip is higher.", "HSE06": 1.92, "HISS": 2.08, "r²SCAN": 1.85, "RPBE": 1.8}, {"member": "+1", "note": "It breaks Si6–Si10. It forms Si6–H258.", "HSE06": 1.89, "HISS": 1.82, "r²SCAN": 2.01}], "agreement": {"margin": 0.05, "all methods": {"on_each_member's_sign": {"agree": 2, "disagree": 0}, "on_each_pair's_order": {"agree": 0, "disagree": 1}}, "HISS against HSE06": {"on_each_member's_sign": {"agree": 2, "disagree": 0}, "on_each_pair's_order": {"agree": 0, "disagree": 0, "too_close_to_tell": 1}, "mean_difference": 0.045, "mean_absolute_difference_as_percent_of_the_mean_size": 6.0, "mean_absolute_difference_in_changes_between_members_as_percent_of_their_mean_size": null}, "r²SCAN against HSE06": {"on_each_member's_sign": {"agree": 2, "disagree": 0}, "on_each_pair's_order": {"agree": 0, "disagree": 0, "too_close_to_tell": 1}, "mean_difference": 0.025, "mean_absolute_difference_as_percent_of_the_mean_size": 5.0, "mean_absolute_difference_in_changes_between_members_as_percent_of_their_mean_size": null}}}]}